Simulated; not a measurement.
{"formula": "VCrP", "space_group": "P-62m", "property": "Bader charges", "method": {"name": "r²SCAN, with Bader's analysis of the density", "program": "our DFT code", "known_error": "In our tests on over 100 crystals, our DFT code's and VASP's mean charges of an element differed by 0.01 e in the median, and by about 0.3 e at most, in perchlorates, where our DFT code's match a calculation with all the electrons."}, "notes": ["A Bader charge is not an oxidation state: in a salt it's usually smaller, and in an alloy it also counts how the atoms share the space.", "Our own script averages the atoms' charges, and gives any maximum of the density on a bond between two like atoms of a non-metal or metalloid to those atoms.", "Electrons between the atoms, as in an electride, count as an atom's unless the density has a maximum there.", "The remaining notes are on the crystal's structure and ground state.", "r²SCAN puts the magnetic metals Cr, Fe and Co too low in energy beside many of their compounds, so one that has been made can seem unstable, most of all where that element is among its competing phases."], "caution": "The crystal's structure or ground state is in some doubt; see the notes after the results.", "values": {"mean_charges_e": {"V": 1.07, "Cr": 0.45, "P": -1.52}, "mean_basin_volumes_Å3": {"V": 9.5, "Cr": 10.3, "P": 15.6}}, "structure": {"cell": {"a": 6.25, "c": 3.142}, "sites": [["V", "3f", 0.4017, 0, 0], ["Cr", "3g", 0.7429, 0, 0.5], ["P", "1a", 0, 0, 0], ["P", "2d", "1/3", "2/3", 0.5]], "relaxed_in": "r²SCAN", "starting_structure": "a calculated one from the Open Quantum Materials Database"}, "ground_state": {"method": "r²SCAN", "program": "our DFT code", "energy_above_hull_meV_per_atom": 17, "magnetic_order": "antiferromagnetic", "kind_of_order_is_decided_in_this_method": false}, "notes_on_the_results": {"notes": ["The remaining notes are on the crystal's structure and ground state.", "The magnetic order is undecided, since the lowest states are too close to rank with confidence. DFT often gives a metal weak moments that the real one lacks, so this one's may not be real.", "In its magnetic order, a distortion shifts atoms by up to 0.03 Å, which is averaged out in the structure that is given."]}, "run_times": {"this_property": ["Our DFT code, r²SCAN single point with Bader charges (18 atoms, 512 k-points, spin-polarised): 2.2 min on 16 vCPUs (AMD EPYC)."]}}